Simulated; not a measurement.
{"formula": "Ac2SeF4", "space_group": "R-3m", "property": "refractive index and optical absorption", "method": {"name": "r²SCAN by independent particles, moved to HSE06's gap, without excitons, local fields, phonons or spin–orbit coupling", "program": "dft", "known_error": "In our tests on 54 crystals with direct gaps over 1.2 eV, it missed the refractive index measured below the gap by 3% on average, while Abbe numbers were about a quarter too high, and absorption near the edge was often only half the measured."}, "notes": ["Coordinates of k are in the reciprocal axes of the conventional cell.", "The remaining notes are on the crystal's structure and ground state.", "The gap of a halide in r²SCAN is typically 25 to 35% too narrow, by our tests.", "With spin–orbit coupling a gap in r²SCAN is usually too narrow, so it needn't be nearer the real one than the gap without."], "caution": "Some of these results are doubtful; see the notes after them.", "structure": {"cell": {"a": 4.326, "c": 23.972}, "sites": [["Ac", "6c", 0, 0, 0.2432], ["Se", "3a", 0, 0, 0], ["F", "6c", 0, 0, 0.1383], ["F", "6c", 0, 0, 0.4322]], "relaxed_in": "r²SCAN", "starting_structure": "a calculated one from the Alexandria database"}, "values": {"refractive_index_at_long_wavelengths": 1.95, "electronic_permittivity": 3.78, "refractive_index_at_589_nm": 1.99, "refractive_index_at_589_nm_by_polarisation": {"across c": 1.99, "along c": 1.98}, "birefringence_at_long_wavelengths": 0.003, "birefringence_at_589_nm": 0.009, "abbe_number": 29, "onset_of_direct_absorption_at_1_per_μm_eV": 4.76, "onset_above_band_gap_eV": 0.02, "onset_of_direct_absorption_at_10_per_μm_eV": 5.33, "direct_absorption_at_589_nm_per_μm": 0, "efficiency_of_an_ideal_solar_cell_0.5_μm_thick_by_direct_absorption_percent": 0.0}, "ground_state": {"method": "r²SCAN", "program": "dft", "energy_above_hull_meV_per_atom": 0, "magnetic_order": "none"}, "notes_on_the_results": {"notes": ["Every transition is moved up by 0.46 eV, which makes the least direct gap 4.74 eV, as in HSE06. That is also its band gap.", "The transition across r²SCAN's least direct gap, at the zone-boundary point k = (0, 0, 1.5), is allowed: its Kane energy 2|p|²/m is 3.51 eV, as a mean over polarisations (5.3 across c and 0.00 along c). That is summed over the 2 transitions within about 0.03 eV of the lowest.", "Some polarisation reaches 1 per μm at 4.75 eV, and at 5.70 eV all of them do, a spread of 0.96 eV. By axis, it is first reached at 4.75 eV across c and 5.70 eV along c.", "Up to 12 eV, the mean ε₂, smoothed by 0.1 eV, has peaks of 3.7 at 5.8 eV and 10 at 7.4 eV.", "Spin–orbit coupling, which is left out, narrows the least direct gap by 0.18 eV, and may move the onsets by as much.", "The onsets share the error of HSE06's gap. In our tests on crystals other than halides to which it gave 4 to 6 eV, HSE06 missed 14 measured band gaps by 0.4 eV on average, nearly always too narrow, and 28 edges of absorption by as much, either way."]}, "run_times": {"this_property": ["HSE06 single point with band energies (7 atoms, 49 k-points, bands at 3 k-points): 14 s on 16 vCPUs (AMD EPYC).", "r²SCAN single point with independent-particle optics, 2 runs (7 atoms, 196 k-points): 14 s (1 k-point for the optics, 39 empty bands) and 5.7 min (51 empty bands, k·p interpolation between the k-points) on 4 vCPUs (AMD EPYC).", "Together these used 27 vCPU-minutes."]}}